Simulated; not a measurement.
{"formula": "Ti3V3Ga2", "space_group": "Pmm2", "property": "magnetocrystalline anisotropy and orbital moments", "method": {"name": "r²SCAN with spin–orbit coupling, in the projected form, by second variation, summed by tetrahedra, without the spins' canting", "program": "dft", "known_error": "On 20 ferromagnetic metals in our tests, given their measured structures and orders, it had the measured easy direction for 16 and the anisotropy constant within a factor of two for 10, but another order can reverse its sign. r²SCAN has no unique form for spins that can tilt. On 60 random magnets with small cells, in the DFT code but with smearing, older PAW data and coarser k-meshes, the spin–orbit part in its multicollinear form, which we trust less, differed from the projected form's by a median of 21%, and had the other sign for 6."}, "notes": ["In the calculated order, spins are opposed in all of the V2–V2 pairs at 2.47 Å and in half of the V1–V2 pairs at 3.04 Å. An element's sites are numbered as they come in the structure. The real crystal's pattern can be another.", "The anisotropy is for 0 K, and includes the dipolar energy. We haven't tested the orbital moments against measurements.", "The remaining notes are on the crystal's structure and ground state.", "r²SCAN can give a metal moments that are too large, or that the real one lacks, and can choose the wrong order.", "r²SCAN's large moments on V made several metals' volumes over 5% too large in our tests."], "caution": "The crystal's structure or ground state is in some doubt; see the notes after the results.", "structure": {"cell": {"a": 4.938, "b": 4.961, "c": 4.957}, "sites": [["Ti", "1a", 0, 0, 0], ["Ti", "2h", 0.5, 0.2493, 0.2594], ["V", "1a", 0, 0, 0.4993], ["V", "2f", 0.2507, 0.5, 0.7531], ["Ga", "1b", 0, 0.5, 0.258], ["Ga", "1c", 0.5, 0, 0.7536]], "relaxed_in": "r²SCAN", "starting_structure": "a calculated one from the Open Quantum Materials Database"}, "values": {"anisotropy_constant_MJ_per_m3": 0.025, "anisotropy_energy_meV_per_magnetic_atom": 0.0064, "easy_axis": "[0.11 1 0]", "hard_axis": "[1 −0.10 0]", "direction_is_clear_of_the_k_point_error": true, "orbital_moments_μB": {"spins along [0.11 1 0]": {"Ti2": -0.004, "V1": -0.018, "V2": -0.021}, "spins along c": {"Ti2": -0.005, "V1": -0.022, "V2": -0.022}}}, "ground_state": {"method": "r²SCAN", "program": "dft", "energy_above_hull_meV_per_atom": null, "magnetic_order": "antiferromagnetic"}, "notes_on_the_results": {"notes": ["Spin–orbit coupling is added to the collinear state by second variation. In r²SCAN the spin moments within atomic spheres are Ti1 ±0.03, Ti2 ±0.34, V1 ±1.40, V2 ±1.57 μB. The magnetic atoms are taken to be those of V1 and V2.", "The easiest direction is [0.11 1 0]. Spins along c cost 0.0064 meV per magnetic atom more, and along [1 −0.10 0], the hardest, 0.0467. The barrier between the first two is K = 0.0252 MJ/m³, to within about 0.0010 from the k-points and how they are summed. The order has less symmetry than the crystal, and these directions are for one of its domains.", "In meV per magnetic atom, the energy along c less that along [0.11 1 0] is made of +0.0062 from spin–orbit coupling in second variation with smearing, +0.0003 from removing the smearing and −0.0001 from the dipolar fields between the atoms (without a sample's shape). Half the change in each element's spin–orbit energy is Ti +0.0016, V +0.0019, Ga +0.0028. That splits what two elements cause together equally between them, and would add up to the first part if second order were exact.", "Orbital moments are means over a site's atoms, projected on orthogonalised (Löwdin) atomic orbitals, in second variation, and positive where parallel to the atom's spin.", "The dipolar part is summed over the spin density of the run without spin–orbit coupling. It leaves out each atom's field on itself, taking an atom to be all the points that lie nearest to it. With touching spheres as the atoms, it would be +0.0000 meV per magnetic atom, in place of −0.0001.", "In its projected form, r²SCAN sees the spin density only along the direction that is being tested, so a tilt of the spins away from that direction has no exchange field. Symmetry lets the spins cant when they lie along some of these directions. The projected form leaves out the energy of that canting, which can exceed the whole anisotropy, and reverse its sign.", "The finest k-mesh has 1,568 points. The directions' energies are summed on it by tetrahedra, which have no smearing but converge more slowly with the k-mesh. The density, the spin and orbital moments and the elements' shares have a Gaussian smearing of 0.1 eV. The PAW data and the cutoff, of 429 eV, are the defaults of the DFT code.", "The remaining notes are on the crystal's structure and ground state.", "In its magnetic order, a distortion strains the crystal by up to 1.0% and shifts atoms by up to 0.03 Å, which is averaged out in the structure that is given.", "The energy above the hull isn't given."]}, "run_times": {"this_property": ["r²SCAN single point (16 atoms, 196 k-points, spin-polarised): 48 s on 8 vCPUs (Intel Xeon).", "NumPy and SciPy, dipolar sum over the spin density: 5 s on 8 vCPUs (Intel Xeon).", "r²SCAN single point with force-theorem magnetic anisotropy, continued from the converged state (16 atoms, 196 k-points, 1,568-point k-mesh for the non-self-consistent bands, spin-polarised): 11 min on 8 vCPUs (Intel Xeon).", "Together these used 94 vCPU-minutes."]}}